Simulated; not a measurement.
{"formula": "CdBe4Te5", "space_group": "I-4m2", "property": "surface energy and band edges", "of": {"face": "(1 0 1)", "terminations": ["Be, with Te at 0.19 Å, Be at 0.76 Å, Te at 0.94 Å and Be at 1.64 Å beneath it as cut", "Te, with Cd at 0.26 Å beneath it as cut"]}, "method": {"name": "r²SCAN+rVV10 on a slab", "program": "dft"}, "notes": ["The cut breaks 6.6 Be–Te (2.45 to 2.47 Å) and 1.6 Cd–Te (2.78 Å) bonds per nm², for the two new faces together.", "The slab's two sides differ, so its energy and stress are their means, and any pair of numbers is in the order of the terminations.", "The slab is bare and stoichiometric. A learned potential (PET-OMat) chose its cut.", "The values leave out spin–orbit coupling.", "The remaining notes are on the crystal's structure and ground state.", "The gap in r²SCAN+rVV10 is typically 20 to 30% too narrow, by our tests.", "With spin–orbit coupling a gap in r²SCAN+rVV10 is usually too narrow, so it needn't be nearer the real one than the gap without."], "caution": "Some of these results are doubtful; see the notes after them.", "values": {"mean_surface_energy_J_per_m2": null, "ionisation_energy_eV": null, "electron_affinity_eV": null}, "structure": {"cell": {"a": 4.074, "c": 29.612}, "sites": [["Cd", "2a", 0, 0, 0], ["Be", "4e", 0, 0, 0.2033], ["Be", "4e", 0, 0, 0.3905], ["Te", "2c", 0, 0.5, 0.25], ["Te", "4f", 0, 0.5, 0.0637], ["Te", "4f", 0, 0.5, 0.6565]], "relaxed_in": "r²SCAN+rVV10", "starting_structure": "a calculated one, made by putting other elements into a structure from the Materials Project or the Crystallography Open Database and relaxing it with the learned potential PET-OMat", "slab": {"atoms": 50, "thickness_A": 20.2, "surface_cell": {"a": 4.07, "b": 15.08, "gamma": 97.8}}}, "ground_state": {"method": "r²SCAN+rVV10", "program": "dft", "energy_above_hull_meV_per_atom": 34, "magnetic_order": "none"}, "notes_on_the_results": {"notes": ["As cut, the slab has an electric field inside, from a polar cut or from charge that passes between its sides, and it wasn't relaxed. Another termination of this face needn't have one. Such a field tilts a slab's levels, and makes its energy depend on its thickness. So its figures are unreliable, and none is given as a value."], "on_the_method": {"known_error": "None applies, since it gives no value."}}, "run_times": {"this_property": ["The learned potential PET-OMat, first guess at the structure, which DFT may not use (10 atoms): 21 s on 4 vCPUs (AMD EPYC).", "The learned potential PET-OMat, screening and relaxations of candidate slabs, 4 runs (at most 128 atoms): from 35 s (1 face) to 6.8 min (14 faces) on 16 vCPUs, summing to 10 min.", "r²SCAN+rVV10 relaxation in a fixed cell (50 atoms, 3 k-points, cell with vacuum, 4 steps): 2.4 min on 4 vCPUs (Intel Xeon Platinum 8488C).", "r²SCAN+rVV10 relaxation in a fixed cell (80 atoms, 3 k-points, cell with vacuum, 5 steps): 53 s on 16 vCPUs (AMD EPYC).", "r²SCAN+rVV10 single point, 7 runs: from 10 s (10 atoms, 60 k-points) to 2.0 min (10 atoms, 952 k-points) on 4 vCPUs, summing to 5.3 min.", "r²SCAN+rVV10 single point, 2 runs (cell with vacuum): 45 s (80 atoms, 4 k-points) and 2.5 min (50 atoms, 56 k-points) on 16 vCPUs (AMD EPYC).", "r²SCAN+rVV10 single point with band energies, 3 runs (cell with vacuum): from 49 s (40 atoms, 16 k-points, bands at 28 k-points) to 3.5 min (90 atoms, 5 k-points, bands at 15 k-points) on 16 vCPUs (AMD EPYC), summing to 6.3 min.", "r²SCAN+rVV10 single point with band energies (10 atoms, 49 k-points, bands at 1 k-point): 8 s on 4 vCPUs (AMD EPYC).", "HSE06 single point with band energies (10 atoms, 49 k-points, bands at 3 k-points): 20 s on 16 vCPUs (AMD EPYC).", "r²SCAN+rVV10 single point, 7 runs (cell with vacuum): from 17 s (50 atoms, 3 k-points) to 2.2 min (50 atoms, 56 k-points) on 16 vCPUs (AMD EPYC), summing to 5.0 min.", "r²SCAN+rVV10 single point, 2 runs (20 atoms, cell with vacuum): 16 s (9 k-points) and 36 s (16 k-points) on 4 vCPUs (AMD EPYC).", "HSE06 single point, 3 runs (cell with vacuum): from 28 s (20 atoms, 9 k-points) to 2.8 min (60 atoms, 3 k-points) on 16 vCPUs (AMD EPYC), summing to 5.7 min.", "r²SCAN+rVV10 relaxation in a fixed cell, 4 runs (cell with vacuum): from 15 s (20 atoms, 9 k-points, 6 steps) to 80 s (90 atoms, 4 k-points, 5 steps) on 16 vCPUs (AMD EPYC), summing to 2.8 min.", "r²SCAN+rVV10 single point with band energies (10 atoms, 25 k-points, bands at 1 k-point): 7 s on 4 vCPUs (Intel Xeon 6975P-C).", "Together these used 9.8 vCPU-hours.", "These runs were for 5 cuts of its faces together."]}}